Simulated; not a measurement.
{"formula": "Rb2LiYAt6", "space_group": "Fm-3m", "property": "effective masses", "method": {"name": "r²SCAN+rVV10 without spin–orbit coupling or phonons, as the bare bands' conductivity masses, averaged over each edge's carriers at 300 K", "program": "The DFT code and BoltzTraP2 26.3.1", "known_error": "Without spin–orbit coupling, masses in compounds of Tl, Pb, Bi, Po or At can be far off, and in our tests on two lead chalcogenides were about four times the measured ones or more."}, "notes": ["The distance to the next band is the least at one k-point, among the states within 0.1 eV of the edge.", "Spin–orbit coupling on its heavy atoms can change the masses markedly.", "Spin–orbit coupling splits a degenerate valence top, and in our tests on nine cubic crystals made the holes' density-of-states mass 1.8 times lighter.", "The remaining notes are on the crystal's structure and ground state.", "Nearly all the compounds of At from which the hull is built are copies of like elements' compounds, so a missing competing phase is likelier than usual.", "Spin–orbit coupling, left out unless a result names it, is strong in At. In our r²SCAN tests it raised four astatides' formation energies by 0.2 eV per At atom, lowered KAtF₄'s by as much, and narrowed the astatides' gaps by up to 0.9 eV.", "The gap in r²SCAN+rVV10 is typically 20 to 30% too narrow, by our tests.", "With spin–orbit coupling a gap in r²SCAN+rVV10 is usually too narrow, so it needn't be nearer the real one than the gap without."], "values": {"electron_mass_mₑ": 1.5, "electron_density_of_states_mass_mₑ": 4.8, "effective_density_of_conduction_states_at_300_K_per_cm3": 2.6e+20, "conduction_bottom_at": "Γ", "distance_to_the_next_conduction_band_eV": 0.0, "hole_mass_mₑ": 0.98, "hole_density_of_states_mass_mₑ": 4.1, "effective_density_of_valence_states_at_300_K_per_cm3": 2.1e+20, "valence_top_at": "Γ", "distance_to_the_next_valence_band_eV": 0.0}, "structure": {"cell": {"a": 12.141}, "sites": [["Rb", "8c", 0.25, 0.25, 0.25], ["Li", "4a", 0, 0, 0], ["Y", "4b", 0.5, 0.5, 0.5], ["At", "24e", 0.2464, 0, 0]], "relaxed_in": "r²SCAN+rVV10", "starting_structure": "a guess, made by putting other elements into another crystal's structure, with its cell estimated from like compounds, by learned potentials and a fit to DFT's volumes"}, "ground_state": {"method": "r²SCAN+rVV10", "program": "dft", "energy_above_hull_meV_per_atom": 42, "magnetic_order": "none"}, "notes_on_the_results": {"notes": ["Three bands meet at the conduction bottom, to within 5 meV.", "Three bands meet at the valence top, to within 5 meV."]}, "run_times": {"this_property": ["r²SCAN+rVV10 single point with band energies (10 atoms, 3×3×3 k-mesh, bands at 10 k-points): 28 s on 4 vCPUs (Intel Xeon).", "r²SCAN+rVV10 single point with band energies, 5 runs (10 atoms, 3×3×3 k-mesh): from 17 s (bands at 40 k-points) to 70 s (bands at 320 k-points) on 16 vCPUs (Intel Xeon), summing to 3.4 min.", "BoltzTraP2, band interpolation and Boltzmann transport (10 atoms, 10 bands, 292 irreducible k-points): 8 s on 4 vCPUs (AMD EPYC).", "Together these used 57 vCPU-minutes."]}}